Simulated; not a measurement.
{"formula": "Li2CdUS4", "space_group": "P2/m", "property": "electric field gradients and quadrupole couplings", "method": {"name": "r²SCAN", "program": "dft", "known_error": "In our tests on 74 crystals, none a known magnet or with a U, 83 quadrupole couplings lay typically 10% from the measured ones, but small ones can be far off, and in four salts with nearly degenerate d orbitals Fe's Mössbauer splittings were mostly 1.6 to 3 times too large."}, "notes": ["The gradients are for atoms at rest. Vzz is the tensor's principal value of largest size. A coupling is the size of eQVzz/h, for the isotope's tabulated quadrupole moment Q (Stone, IAEA, INDC(NDS)-0833, 2021). A site's number counts its element's sites in the structure's order.", "Spin–orbit coupling is left out, which can move the gradients at and beside U. In our tests it moved some heavy elements' by next to nothing, and Bi's in Bi₂Se₃ by over half.", "The gradients are those of the magnetic state, whose order, uneven filling of the orbitals or slight distortion can give a site a gradient or an asymmetry that the structure's symmetry forbids. Where it makes a site's atoms differ, the largest is given. An NQR line leaves out the hyperfine field of that order, which would split it.", "The remaining notes are on the crystal's structure and ground state.", "A partly filled 5f shell has several states in r²SCAN, and a calculation can end in one that is up to 0.1 eV per atom above the lowest, with another gap and another ranking of the magnetic orders.", "The ground state's moments on uranium are the spins alone, without the orbital moments that spin–orbit coupling brings. The real moments on uranium, and their order, may be quite different, or they may vanish.", "r²SCAN puts the filled 5f levels of uranium too high and the empty ones too low, so the real gap may be much wider than r²SCAN's.", "r²SCAN can choose the wrong magnetic order, or give one to a crystal that really has none."], "caution": "Some of these results are doubtful; see the notes after them.", "structure": {"cell": {"a": 6.556, "b": 3.935, "c": 6.587, "beta": 109.37}, "sites": [["Li", "1a", 0, 0, 0], ["Li", "1e", 0.5, 0.5, 0], ["Cd", "1f", 0, 0.5, 0.5], ["U", "1g", 0.5, 0, 0.5], ["S", "2m", 0.249, 0, 0.7461], ["S", "2n", 0.2562, 0.5, 0.2427]], "relaxed_in": "r²SCAN", "starting_structure": "a calculated one from the Alexandria database"}, "values": {"sites": {"Li1": {"Vzz_1e21_V_per_m2": -0.026, "asymmetry": 0.99, "isotope": "7Li", "quadrupole_coupling_size_MHz": 0.025, "highest_NQR_line_MHz": 0.014}, "Li2": {"Vzz_1e21_V_per_m2": -0.028, "asymmetry": 0.92, "Vzz_axis": "towards a neighbouring S", "isotope": "7Li", "quadrupole_coupling_size_MHz": 0.027, "highest_NQR_line_MHz": 0.016}, "Cd": {"Vzz_1e21_V_per_m2": 2.65, "asymmetry": 0.42}, "U": {"Vzz_1e21_V_per_m2": null}, "S1": {"Vzz_1e21_V_per_m2": -3.79, "asymmetry": 0.47, "isotope": "33S", "quadrupole_coupling_size_MHz": 6.36, "highest_NQR_line_MHz": 3.3}, "S2": {"Vzz_1e21_V_per_m2": 2.74, "asymmetry": 0.21, "isotope": "33S", "quadrupole_coupling_size_MHz": 4.6, "highest_NQR_line_MHz": 2.32}}}, "ground_state": {"method": "r²SCAN", "program": "dft", "energy_above_hull_meV_per_atom": 31, "magnetic_order": "ferromagnetic", "kind_of_order_is_decided_in_this_method": false}, "notes_on_the_results": {"notes": ["In 10²¹ V/m², Vzz comes out as +15.4 (asymmetry 0.13) at U. That isn't given as a value, since the f shell may be partly filled, and this calculation can't be relied on for which of its orbitals are filled.", "Where the asymmetry is near 1, Vzz's sign and axis say little.", "The remaining notes are on the crystal's structure and ground state.", "The magnetic order is undecided, since the lowest states are too close to rank with confidence.", "The gap depends on the order: in r²SCAN and on the same k-points, another state, with opposed spins and no net moment, has a gap that is 0.12 eV wider.", "The magnetic order is in doubt, since the runs that ranked the orders may have filled the orbitals differently."]}, "run_times": {"this_property": ["r²SCAN single point with electric field gradients (8 atoms, 240 k-points, spin-polarised): 92 s on 16 vCPUs (Intel Xeon)."]}}